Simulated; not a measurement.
{"formula": "KNaPrNbO5", "space_group": "P4/nmm", "property": "surface energy and band edges", "of": {"face": "(0 0 1)", "termination": "half a plane of K, with O at 0.27 Å beneath it as cut"}, "method": {"name": "r²SCAN on a slab, with HSE06 for the band edges that are marked so", "program": "our DFT code", "known_error": "In our tests on ten faces, ionisation energies were on average 0.4 eV off in HSE06 and 0.8 in r²SCAN, and up to 1.1 and 1.7 too low (MgO), and seven faces' affinities 0.3 and 0.4 eV off on average, and up to 0.9 and 1.2; the surface energy is untested."}, "notes": ["The band edges are the crystal's own, and leave out the face's states in the gap.", "The cut leaves half of one plane on each side, and a face that ends in a whole plane can have very different values.", "The cut breaks 36.1 K–O (2.90 to 3.38 Å) and 6.0 Na–O (2.26 Å) bonds per nm², for the two new faces together.", "The band edges leave out the 4f levels of Pr, which may really lie in the gap and set the ionisation energy or the affinity.", "The slab is bare and stoichiometric. A learned potential (PET-OMat) chose its cut and starting positions, from which r²SCAN relaxed it, with its middle held. A reconstruction may have been missed.", "The remaining notes are on the crystal's structure and ground state.", "Pr is calculated as trivalent, with its 4f electrons held in the core, so their moment and levels are left out. Its PAW file is pslibrary's, regenerated with an added f projector that was set by agreement with VASP.", "Pr's filled 4f level can really lie above the anions' bands, and narrow the gap greatly.", "The gap in r²SCAN is usually too narrow, unless a real 4f level lies inside it."], "caution": "Some of these results are doubtful; see the notes after them.", "values": {"surface_energy_J_per_m2": 0.63, "ionisation_energy_eV": 4.38, "electron_affinity_eV": 0.6, "ionisation_energy_hse06_eV": 5.14, "electron_affinity_hse06_eV": 0.33, "gap_at_face_eV": 3.53, "empty_surface_states_below_conduction_bottom_eV": 0.26, "tensile_surface_stress_averaged_over_directions_N_per_m": 0.0, "outer_atoms_move_out_from_slab_middle_A": {"K": -0.4}}, "structure": {"origin_choice": 2, "cell": {"a": 5.766, "c": 8.26}, "sites": [["K", "2a", 0.75, 0.25, 0], ["Na", "2c", 0.25, 0.25, 0.2411], ["Pr", "2b", 0.75, 0.25, 0.5], ["Nb", "2c", 0.25, 0.25, 0.7454], ["O", "2c", 0.25, 0.25, 0.9675], ["O", "8j", 0.0207, 0.0207, 0.6745]], "relaxed_in": "r²SCAN", "starting_structure": "a calculated one from the Materials Project", "slab": {"atoms": 54, "thickness_A": 24.8, "surface_cell": {"a": 5.77, "b": 5.77, "gamma": 90.0}}}, "ground_state": {"method": "r²SCAN", "program": "our DFT code", "energy_above_hull_meV_per_atom": 0, "magnetic_order_without_4f_moments": "none"}, "notes_on_the_results": {"notes": ["The lowest of the face's empty states lies only 0.86 eV under the vacuum level, and so may reach well outside the face."]}, "run_times": {"this_property": ["The learned potential PET-OMat, first guess at the structure, which DFT may not use (18 atoms): 9 s on 4 vCPUs (Intel Xeon).", "The learned potential PET-OMat, screening and relaxations of candidate slabs, 3 runs (at most 128 atoms): from 2.2 min (1 face) to 12 min (13 faces) on 16 vCPUs (AMD EPYC), summing to 18 min.", "Our DFT code, r²SCAN relaxation in a fixed cell, 5 runs (cell with vacuum): from 15 s (36 atoms, 6 k-points, 6 steps) to 64 s (90 atoms, 6 k-points, 5 steps) on 16 vCPUs (AMD EPYC), summing to 2.7 min.", "Our DFT code, r²SCAN single point, 6 runs (cell with vacuum): from 9 s (36 atoms, 12 k-points) to 37 s (90 atoms, 8 k-points) on 16 vCPUs (AMD EPYC), summing to 2.2 min.", "Our DFT code, r²SCAN single point, 3 runs: from 18 s (18 atoms, 60 k-points) to 23 s (36 atoms, 6 k-points, cell with vacuum) on 4 vCPUs (AMD EPYC), summing to 64 s.", "Our DFT code, r²SCAN single point, 3 runs: from 8 s (18 atoms, 48 k-points) to 56 s (36 atoms, 16 k-points, cell with vacuum) on 4 vCPUs (Intel Xeon), summing to 72 s.", "Our DFT code, r²SCAN single point with band energies, 3 runs (cell with vacuum): from 33 s (54 atoms, 16 k-points, bands at 28 k-points) to 78 s (90 atoms, 8 k-points, bands at 18 k-points) on 16 vCPUs (AMD EPYC), summing to 2.5 min.", "Our DFT code, r²SCAN single point with band energies (18 atoms, 32 k-points, bands at 1 k-point): 9 s on 4 vCPUs (AMD EPYC).", "Our DFT code, HSE06 single point, 4 runs: from 19 s (18 atoms, 32 k-points) to 76 min (54 atoms, 6 k-points, cell with vacuum) on 16 vCPUs (AMD EPYC), summing to 88 min.", "Our DFT code, r²SCAN relaxation in a fixed cell (36 atoms, 9 k-points, cell with vacuum, 5 steps): 35 s on 4 vCPUs (Intel Xeon 6975P-C).", "Together these used 30 vCPU-hours.", "These runs were for 3 cuts of its faces together."]}}